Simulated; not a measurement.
{"formula": "LaMn2Al9", "space_group": "P6/mmm", "property": "plasma frequency and Fermi velocity", "method": {"name": "r²SCAN", "program": "The DFT code and BoltzTraP2 26.3.1", "known_error": "In our tests on 28 metals, its plasma frequencies missed the measured ones by 13% in the median and were mostly too high, most of all in the magnets Fe and FeSn, at 1.7 and 2.6 times the measured."}, "notes": ["BoltzTraP2 interpolated the bands from 247 irreducible k-points. The sums over the Fermi surface are at 300 K, without spin–orbit coupling. The plasma frequency is Drude's, unscreened. All electrons are taken to have one mean free path λ, which isn't calculated. Correlations that make electrons heavier are left out.", "These are the figures of the magnetic order that is given, and can change much with that order.", "The remaining notes are on the crystal's structure and ground state.", "r²SCAN can give a metal moments that are too large, or that the real one lacks, and can choose the wrong order."], "values": {"plasma_frequency_eV": 2.55, "rms_fermi_velocity_1e5_m_per_s": 3.7, "resistivity_times_mean_free_path_1e-16_ohm_m2": 29.4, "lowest_plasma_frequency_eV": 2.1, "highest_plasma_frequency_eV": 3.27, "resistivity_times_mean_free_path_along_best_axis_1e-16_ohm_m2": 16.8, "resistivity_times_mean_free_path_along_worst_axis_1e-16_ohm_m2": 47.2}, "structure": {"cell": {"a": 8.023, "c": 3.846}, "sites": [["La", "1a", 0, 0, 0], ["Mn", "2c", "1/3", "2/3", 0], ["Al", "3f", 0.5, 0, 0], ["Al", "6m", 0.2109, 0.4218, 0.5]], "relaxed_in": "r²SCAN", "starting_structure": "a calculated one from the Alexandria database"}, "ground_state": {"method": "r²SCAN", "program": "dft", "energy_above_hull_meV_per_atom": 79, "magnetic_order": "antiferromagnetic"}, "notes_on_the_results": {"notes": ["The plasma frequency is 2.10 eV in the ab plane and 3.27 along c, with a root mean square of 2.55. On their own k-mesh, these sums have 0.33 states per eV and atom at the Fermi level.", "The resistivity times λ is 47.2 × 10⁻¹⁶ Ω m² in the ab plane and 16.8 along c, with a harmonic mean of 29.4."]}, "run_times": {"this_property": ["r²SCAN single point with band energies, 5 runs (12 atoms, 468 k-points, spin-polarised): from 11 s (bands at 49 k-points) to 38 s (bands at 320 k-points) on 16 vCPUs (AMD EPYC), summing to 2.2 min.", "BoltzTraP2, band interpolation and Boltzmann transport, 3 runs (12 atoms, 10 bands): from 4 s (49 irreducible k-points) to 5 s (247 irreducible k-points) on 4 vCPUs (AMD EPYC), summing to 13 s.", "Together these used 36 vCPU-minutes."]}}